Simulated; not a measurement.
{"material": "amorphous Hf₀.₇Ga₀.₃O₁.₈₅ on 4H-SiC", "family": "amorphous insulators on GaN and silicon carbide", "design": {"channel": "4H-SiC", "host": "Hf", "guest": "Ga", "share": 0.3, "nitrogen": 0}, "what": "one periodic stack of amorphous Hf₀.₇Ga₀.₃O₁.₈₅ and 4H-SiC(0001), with two interfaces", "formula": "Ga10Hf24C120H24O75Si120", "method": "Quenched from the melt with the learned potential PET-MAD, and partly relaxed in r²SCAN with the channel's inner planes held. The barriers use this stack's line-up, HSE06 edges for the channel, and dielectric-dependent PBE0 edges for the vibrating glass. The channel is two mirrored halves, whose backs are capped with hydrogen and face each other across a gap.", "check_against_measurements": {"summary": "Barriers for holes were compared with 18 photoemission values from three groups, mostly of simple oxides on GaN. A change of insulator within one group's values was 0.63 eV off, against 1.03 eV for predicting no change, but among the metal oxides alone it was hardly better than predicting no change. Barriers for electrons failed the same check (1.6 eV off, no better than no change), and oxynitrides, the interface's own dipole and the other properties are unchecked.", "properties": {"barrier for holes": {"bar": "missed, with an error in a change of 0.63 eV, where 0.5 was allowed and predicting no change gives 1.03", "least_change_taken_as_resolved": "0.65 eV"}}, "failed": {"barrier for electrons": "an error in a change of 1.63 eV, against a bar of 0.50 and 1.60 for predicting no change"}}, "known_limit": "Against 12 measured cases on GaN and SiC, ten of this method's conduction edges were within about 0.8 eV, as often high as low. MgO's was about 3 eV too low, and that of an oxide of Al and Ti 1.5 eV too high. So a change in the barrier for electrons between insulators was no better than predicting none.", "caveats": ["By our own rule, a cell is partly crystallised if its cations' strongest Bragg peak is over half a perfect crystal's. Glassy ones have 0.15 to 0.4 of it, and some lie between.", "The hybrid's gaps of these glasses can miss those of real films by about 2 eV either way. Silica's is 9.9 eV against a measured 8.9 (Afanas'ev and Stesmans, 2000), and MgO's barriers on GaN are 2.3 eV for holes and 0.1 for electrons, against a measured 1.2 and 2.8 (Supardan and colleagues, 2019)."], "against_photoemission": "This very pair wasn't compared. In the check's HfO₂ on 4H-SiC, the insulator's conduction edge over the channel's valence edge is 0.23 eV above one group's measured value, and the barrier for holes is 0.57 eV above one group's measured value. This design may miss by another amount.", "quench_ps": 13.8, "partly_crystallised": false, "strongest_bragg_peak_of_the_cations": 0.36, "barriers_ev": {"electrons": 1.033, "holes": 1.798}, "r2scan_gap_at_one_k_point_ev": 2.896, "largest_force_left_ev_angstrom": 0.112, "structure_from_learned_potential": {"lattice_angstrom": [[9.228, 5.328, 0.0], [-9.228, 5.328, 0.0], [0.0, 0.0, 43.625]], "sites_fractional": [["Si", 0.0016, 0.5051, 0.6276], ["Si", 0.1683, 0.8351, 0.6282], ["Si", 0.9968, 0.9972, 0.6292], ["Si", 0.1648, 0.3339, 0.628], ["Si", 0.3377, 0.6702, 0.628], ["Si", 0.3329, 0.1661, 0.6274], ["Si", 0.4985, 0.4976, 0.6293], ["Si", 0.6691, 0.8394, 0.6271], ["Si", 0.5028, 0.0046, 0.6269], ["Si", 0.6664, 0.3351, 0.6284], ["Si", 0.8305, 0.6666, 0.6294], ["Si", 0.8348, 0.1725, 0.6271], ["C", 0.1695, 0.6698, 0.614], ["C", 0.3334, 0.001, 0.6135], ["C", 0.1652, 0.1665, 0.6147], ["C", 0.3335, 0.4998, 0.6146], ["C", 0.5018, 0.837, 0.6132], ["C", 0.4995, 0.3335, 0.6138], ["C", 0.6644, 0.6672, 0.6147], ["C", 0.8354, 0.0045, 0.6135], ["C", 0.6677, 0.1704, 0.6131], ["C", 0.8329, 0.5019, 0.6142], ["C", 0.9992, 0.8318, 0.6146], ["C", 0.0022, 0.3378, 0.6135], ["Si", 0.1671, 0.6673, 0.5705], ["Si", 0.3331, 0.0001, 0.5702], ["Si", 0.1661, 0.1665, 0.5707], ["Si", 0.3335, 0.4998, 0.5707], ["Si", 0.5003, 0.834, 0.5702], ["Si", 0.5, 0.3335, 0.5705], ["Si", 0.666, 0.6664, 0.5709], ["Si", 0.8338, 0.0008, 0.5704], ["Si", 0.6668, 0.1674, 0.5701], ["Si", 0.8331, 0.5004, 0.5707], ["Si", 0.9995, 0.8327, 0.5709], ["Si", 0.0005, 0.3342, 0.5702], ["C", 0.1667, 0.5, 0.5562], ["C", 0.3333, 0.8333, 0.5562], ["C", 0.1667, 1.0, 0.5562], ["C", 0.3333, 0.3333, 0.5562], ["C", 0.5, 0.6667, 0.5562], ["C", 0.5, 0.1667, 0.5562], ["C", 0.6667, 0.5, 0.5562], ["C", 0.8333, 0.8333, 0.5562], ["C", 0.6667, 1.0, 0.5562], ["C", 0.8333, 0.3333, 0.5562], ["C", 0.0, 0.6667, 0.5562], ["C", 0.0, 0.1667, 0.5562], ["Si", 0.1667, 0.5, 0.5127], ["Si", 0.3333, 0.8333, 0.5127], ["Si", 0.1667, 1.0, 0.5127], ["Si", 0.3333, 0.3333, 0.5127], ["Si", 0.5, 0.6667, 0.5127], ["Si", 0.5, 0.1667, 0.5127], ["Si", 0.6667, 0.5, 0.5127], ["Si", 0.8333, 0.8333, 0.5127], ["Si", 0.6667, 1.0, 0.5127], ["Si", 0.8333, 0.3333, 0.5127], ["Si", 0.0, 0.6667, 0.5127], ["Si", 0.0, 0.1667, 0.5127], ["C", 0.1667, 0.6667, 0.4983], ["C", 0.3333, 0.0, 0.4983], ["C", 0.1667, 0.1667, 0.4983], ["C", 0.3333, 0.5, 0.4983], ["C", 0.5, 0.8333, 0.4983], ["C", 0.5, 0.3333, 0.4983], ["C", 0.6667, 0.6667, 0.4983], ["C", 0.8333, 0.0, 0.4983], ["C", 0.6667, 0.1667, 0.4983], ["C", 0.8333, 0.5, 0.4983], ["C", 0.0, 0.8333, 0.4983], ["C", 0.0, 0.3333, 0.4983], ["Si", 0.1667, 0.6667, 0.455], ["Si", 0.3333, 0.0, 0.455], ["Si", 0.1667, 0.1667, 0.455], ["Si", 0.3333, 0.5, 0.455], ["Si", 0.5, 0.8333, 0.455], ["Si", 0.5, 0.3333, 0.455], ["Si", 0.6667, 0.6667, 0.455], ["Si", 0.8333, 0.0, 0.455], ["Si", 0.6667, 0.1667, 0.455], ["Si", 0.8333, 0.5, 0.455], ["Si", 0.0, 0.8333, 0.455], ["Si", 0.0, 0.3333, 0.455], ["C", 1.0, 0.5, 0.4407], ["C", 0.1667, 0.8333, 0.4407], ["C", 0.0, 0.0, 0.4407], ["C", 0.1667, 0.3333, 0.4407], ["C", 0.3333, 0.6667, 0.4407], ["C", 0.3333, 0.1667, 0.4407], ["C", 0.5, 0.5, 0.4407], ["C", 0.6667, 0.8333, 0.4407], ["C", 0.5, 1.0, 0.4407], ["C", 0.6667, 0.3333, 0.4407], ["C", 0.8333, 0.6667, 0.4407], ["C", 0.8333, 0.1667, 0.4407], ["Si", 1.0, 0.5, 0.3973], ["Si", 0.1667, 0.8333, 0.3973], ["Si", 0.0, 0.0, 0.3973], ["Si", 0.1667, 0.3333, 0.3973], ["Si", 0.3333, 0.6667, 0.3973], ["Si", 0.3333, 0.1667, 0.3973], ["Si", 0.5, 0.5, 0.3973], ["Si", 0.6667, 0.8333, 0.3973], ["Si", 0.5, 1.0, 0.3973], ["Si", 0.6667, 0.3333, 0.3973], ["Si", 0.8333, 0.6667, 0.3973], ["Si", 0.8333, 0.1667, 0.3973], ["C", 0.1667, 0.6667, 0.3829], ["C", 0.3333, 0.0, 0.3829], ["C", 0.1667, 0.1667, 0.3829], ["C", 0.3333, 0.5, 0.3829], ["C", 0.5, 0.8333, 0.3829], ["C", 0.5, 0.3333, 0.3829], ["C", 0.6667, 0.6667, 0.3829], ["C", 0.8333, 0.0, 0.3829], ["C", 0.6667, 0.1667, 0.3829], ["C", 0.8333, 0.5, 0.3829], ["C", 0.0, 0.8333, 0.3829], ["C", 0.0, 0.3333, 0.3829], ["H", 0.1667, 0.6667, 0.3583], ["H", 0.3333, 0.0, 0.3583], ["H", 0.1667, 0.1667, 0.3583], ["H", 0.3333, 0.5, 0.3583], ["H", 0.5, 0.8333, 0.3583], ["H", 0.5, 0.3333, 0.3583], ["H", 0.6667, 0.6667, 0.3583], ["H", 0.8333, 0.0, 0.3583], ["H", 0.6667, 0.1667, 0.3583], ["H", 0.8333, 0.5, 0.3583], ["H", 0.0, 0.8333, 0.3583], ["H", 0.0, 0.3333, 0.3583], ["Si", 0.996, 0.4975, 0.0011], ["Si", 0.1661, 0.8386, 0.9984], ["Si", 0.995, 0.997, 0.0016], ["Si", 0.1634, 0.3359, 0.9989], ["Si", 0.3303, 0.6714, 0.997], ["Si", 0.3331, 0.168, 0.0026], ["Si", 0.4967, 0.5008, 0.9998], ["Si", 0.6645, 0.8339, 0.9992], ["Si", 0.4972, 0.9995, 0.9975], ["Si", 0.664, 0.3333, 0.0012], ["Si", 0.8341, 0.667, 0.9997], ["Si", 0.834, 0.1647, 0.0009], ["C", 0.1636, 0.6688, 0.0129], ["C", 0.333, 0.0007, 0.0144], ["C", 0.1639, 0.1675, 0.0139], ["C", 0.3305, 0.5032, 0.0128], ["C", 0.4977, 0.834, 0.0132], ["C", 0.4987, 0.3349, 0.0153], ["C", 0.6656, 0.667, 0.0134], ["C", 0.8308, 0.9983, 0.0153], ["C", 0.665, 0.1654, 0.0131], ["C", 0.8308, 0.4993, 0.0149], ["C", 0.9996, 0.8336, 0.0145], ["C", 0.9984, 0.333, 0.0152], ["Si", 0.1665, 0.6675, 0.0569], ["Si", 0.3334, 0.9995, 0.0576], ["Si", 0.166, 0.1671, 0.0577], ["Si", 0.3328, 0.5012, 0.0569], ["Si", 0.4993, 0.8333, 0.0569], ["Si", 0.5001, 0.3339, 0.0582], ["Si", 0.6664, 0.6668, 0.0572], ["Si", 0.8326, 0.9994, 0.0581], ["Si", 0.666, 0.1659, 0.0573], ["Si", 0.8329, 0.5, 0.058], ["Si", 0.0002, 0.8331, 0.0577], ["Si", 0.0, 0.3334, 0.058], ["C", 0.1667, 0.5, 0.072], ["C", 0.3333, 0.8333, 0.072], ["C", 0.1667, 1.0, 0.072], ["C", 0.3333, 0.3333, 0.072], ["C", 0.5, 0.6667, 0.072], ["C", 0.5, 0.1667, 0.072], ["C", 0.6667, 0.5, 0.072], ["C", 0.8333, 0.8333, 0.072], ["C", 0.6667, 1.0, 0.072], ["C", 0.8333, 0.3333, 0.072], ["C", 0.0, 0.6667, 0.072], ["C", 0.0, 0.1667, 0.072], ["Si", 0.1667, 0.5, 0.1154], ["Si", 0.3333, 0.8333, 0.1154], ["Si", 0.1667, 1.0, 0.1154], ["Si", 0.3333, 0.3333, 0.1154], ["Si", 0.5, 0.6667, 0.1154], ["Si", 0.5, 0.1667, 0.1154], ["Si", 0.6667, 0.5, 0.1154], ["Si", 0.8333, 0.8333, 0.1154], ["Si", 0.6667, 1.0, 0.1154], ["Si", 0.8333, 0.3333, 0.1154], ["Si", 0.0, 0.6667, 0.1154], ["Si", 0.0, 0.1667, 0.1154], ["C", 0.1667, 0.6667, 0.1299], ["C", 0.3333, 0.0, 0.1299], ["C", 0.1667, 0.1667, 0.1299], ["C", 0.3333, 0.5, 0.1299], ["C", 0.5, 0.8333, 0.1299], ["C", 0.5, 0.3333, 0.1299], ["C", 0.6667, 0.6667, 0.1299], ["C", 0.8333, 0.0, 0.1299], ["C", 0.6667, 0.1667, 0.1299], ["C", 0.8333, 0.5, 0.1299], ["C", 0.0, 0.8333, 0.1299], ["C", 0.0, 0.3333, 0.1299], ["Si", 0.1667, 0.6667, 0.1732], ["Si", 0.3333, 0.0, 0.1732], ["Si", 0.1667, 0.1667, 0.1732], ["Si", 0.3333, 0.5, 0.1732], ["Si", 0.5, 0.8333, 0.1732], ["Si", 0.5, 0.3333, 0.1732], ["Si", 0.6667, 0.6667, 0.1732], ["Si", 0.8333, 0.0, 0.1732], ["Si", 0.6667, 0.1667, 0.1732], ["Si", 0.8333, 0.5, 0.1732], ["Si", 0.0, 0.8333, 0.1732], ["Si", 0.0, 0.3333, 0.1732], ["C", 1.0, 0.5, 0.1875], ["C", 0.1667, 0.8333, 0.1875], ["C", 0.0, 0.0, 0.1875], ["C", 0.1667, 0.3333, 0.1875], ["C", 0.3333, 0.6667, 0.1875], ["C", 0.3333, 0.1667, 0.1875], ["C", 0.5, 0.5, 0.1875], ["C", 0.6667, 0.8333, 0.1875], ["C", 0.5, 1.0, 0.1875], ["C", 0.6667, 0.3333, 0.1875], ["C", 0.8333, 0.6667, 0.1875], ["C", 0.8333, 0.1667, 0.1875], ["Si", 1.0, 0.5, 0.2309], ["Si", 0.1667, 0.8333, 0.2309], ["Si", 0.0, 0.0, 0.2309], ["Si", 0.1667, 0.3333, 0.2309], ["Si", 0.3333, 0.6667, 0.2309], ["Si", 0.3333, 0.1667, 0.2309], ["Si", 0.5, 0.5, 0.2309], ["Si", 0.6667, 0.8333, 0.2309], ["Si", 0.5, 1.0, 0.2309], ["Si", 0.6667, 0.3333, 0.2309], ["Si", 0.8333, 0.6667, 0.2309], ["Si", 0.8333, 0.1667, 0.2309], ["C", 0.1667, 0.6667, 0.2453], ["C", 0.3333, 0.0, 0.2453], ["C", 0.1667, 0.1667, 0.2453], ["C", 0.3333, 0.5, 0.2453], ["C", 0.5, 0.8333, 0.2453], ["C", 0.5, 0.3333, 0.2453], ["C", 0.6667, 0.6667, 0.2453], ["C", 0.8333, 0.0, 0.2453], ["C", 0.6667, 0.1667, 0.2453], ["C", 0.8333, 0.5, 0.2453], ["C", 0.0, 0.8333, 0.2453], ["C", 0.0, 0.3333, 0.2453], ["H", 0.1667, 0.6667, 0.2698], ["H", 0.3333, 0.0, 0.2698], ["H", 0.1667, 0.1667, 0.2698], ["H", 0.3333, 0.5, 0.2698], ["H", 0.5, 0.8333, 0.2698], ["H", 0.5, 0.3333, 0.2698], ["H", 0.6667, 0.6667, 0.2698], ["H", 0.8333, 0.0, 0.2698], ["H", 0.6667, 0.1667, 0.2698], ["H", 0.8333, 0.5, 0.2698], ["H", 0.0, 0.8333, 0.2698], ["H", 0.0, 0.3333, 0.2698], ["O", 0.7425, 0.5847, 0.7482], ["O", 0.3224, 0.691, 0.9598], ["Ga", 0.7223, 0.9533, 0.8104], ["Hf", 0.3065, 0.3016, 0.6967], ["O", 0.4274, 0.6653, 0.7362], ["Hf", 0.2242, 0.521, 0.7538], ["O", 0.3372, 0.1768, 0.9641], ["O", 0.4659, 0.9575, 0.7809], ["O", 0.0426, 0.1218, 0.9129], ["O", 0.5934, 0.779, 0.8462], ["O", 0.1634, 0.6613, 0.7709], ["Hf", 0.6901, 0.1903, 0.6976], ["O", 0.8498, 0.4582, 0.7863], ["O", 0.8401, 0.1975, 0.6642], ["O", 0.1471, 0.5311, 0.7124], ["O", 0.9754, 0.4763, 0.9633], ["O", 0.9867, 0.9842, 0.666], ["O", 0.6678, 0.7162, 0.711], ["O", 0.3213, 0.2464, 0.9061], ["Hf", 0.4514, 0.5643, 0.8276], ["O", 0.2901, 0.3919, 0.8468], ["O", 0.6692, 0.4923, 0.9136], ["O", 0.3576, 0.9642, 0.8444], ["O", 0.0108, 0.5134, 0.6653], ["O", 0.5592, 0.2198, 0.8969], ["Ga", 0.1347, 0.6883, 0.697], ["O", 0.0602, 0.5228, 0.8343], ["Hf", 0.967, 0.6804, 0.7657], ["Hf", 0.3402, 0.1114, 0.8711], ["Hf", 0.6751, 0.1334, 0.8795], ["O", 0.078, 0.7832, 0.8115], ["O", 0.6244, 0.979, 0.7171], ["O", 0.8129, 0.6578, 0.6669], ["Ga", 0.1847, 0.6937, 0.8129], ["O", 0.6418, 0.8307, 0.7786], ["O", 0.4898, 0.1202, 0.7179], ["O", 0.7822, 0.3225, 0.8529], ["Hf", 0.3309, 0.8418, 0.9303], ["Hf", 0.3104, 0.2453, 0.7639], ["O", 0.4872, 0.4848, 0.9625], ["O", 0.2631, 0.1372, 0.7244], ["O", 0.3703, 0.4772, 0.7804], ["Hf", 0.0216, 0.5485, 0.8781], ["O", 0.5187, 0.271, 0.7764], ["Ga", 0.3461, 0.0081, 0.6884], ["Ga", 0.8181, 0.505, 0.9422], ["O", 0.3287, 0.1576, 0.6658], ["O", 0.4908, 0.4745, 0.6674], ["Hf", 0.1214, 0.2495, 0.8694], ["O", 0.8759, 0.4264, 0.9112], ["Hf", 0.469, 0.1045, 0.8078], ["Hf", 0.1721, 0.0598, 0.935], ["Hf", 0.0623, 0.9673, 0.8073], ["O", 0.6229, 0.5909, 0.8035], ["Hf", 0.989, 0.3256, 0.9341], ["Hf", 0.5908, 0.6474, 0.7611], ["Ga", 0.6935, 0.3972, 0.7613], ["O", 0.9893, 0.9871, 0.9632], ["Hf", 0.9166, 0.3287, 0.8127], ["O", 0.9513, 0.8522, 0.7719], ["Ga", 0.4618, 0.8544, 0.8532], ["O", 0.7241, 0.374, 0.7204], ["O", 0.0925, 0.4011, 0.8939], ["O", 0.8645, 0.6165, 0.8657], ["O", 0.2809, 0.0757, 0.7935], ["O", 0.356, 0.6791, 0.6651], ["O", 0.8486, 0.6652, 0.9626], ["O", 0.509, 0.0193, 0.6645], ["O", 0.6585, 0.3418, 0.963], ["O", 0.4819, 0.9926, 0.9603], ["O", 0.8147, 0.131, 0.7873], ["Ga", 0.0225, 0.3674, 0.6888], ["O", 0.6755, 0.8546, 0.6647], ["O", 0.6639, 0.3372, 0.6663], ["O", 0.3303, 0.839, 0.7117], ["O", 0.6262, 0.0341, 0.836], ["O", 0.848, 0.1577, 0.9635], ["O", 0.1473, 0.3358, 0.9616], ["O", 0.9049, 0.0054, 0.7248], ["O", 0.4994, 0.9253, 0.8938], ["O", 0.3477, 0.6996, 0.8275], ["O", 0.1568, 0.0818, 0.8528], ["O", 0.0074, 0.7013, 0.722], ["O", 0.8151, 0.1381, 0.9081], ["Hf", 0.6725, 0.5175, 0.6994], ["Hf", 0.7643, 0.7485, 0.8595], ["O", 0.0563, 0.372, 0.7788], ["O", 0.582, 0.545, 0.8612], ["O", 0.9625, 0.2138, 0.8429], ["O", 0.1848, 0.8426, 0.6664], ["Hf", 0.669, 0.4206, 0.8697], ["Ga", 0.4674, 0.9617, 0.741], ["Ga", 0.8366, 0.8831, 0.6931], ["O", 0.6785, 0.8481, 0.9621], ["O", 0.8907, 0.2612, 0.7195], ["O", 0.1035, 0.1475, 0.7811], ["O", 0.1835, 0.3215, 0.732], ["O", 0.475, 0.4177, 0.725], ["Hf", 0.4952, 0.3454, 0.9351], ["O", 0.2553, 0.9732, 0.9075], ["O", 0.7979, 0.8438, 0.8987], ["O", 0.1782, 0.8656, 0.9606], ["Hf", 0.5075, 0.7806, 0.6978], ["Hf", 0.8284, 0.9771, 0.9324], ["Hf", 0.9594, 0.1646, 0.7519], ["O", 0.8654, 0.9136, 0.8286], ["O", 0.1882, 0.7008, 0.898], ["O", 0.5003, 0.2585, 0.8423], ["O", 0.1592, 0.3306, 0.6669]]}, "structure_after_r2scan": {"lattice_angstrom": [[9.228, 5.328, 0.0], [-9.228, 5.328, 0.0], [0.0, 0.0, 43.625]], "sites_fractional": [["Si", 0.0025, 0.5035, 0.6277], ["Si", 0.169, 0.8336, 0.6283], ["Si", 0.9977, 0.9962, 0.6292], ["Si", 0.166, 0.3325, 0.6281], ["Si", 0.3384, 0.6688, 0.6282], ["Si", 0.3338, 0.1645, 0.6274], ["Si", 0.4993, 0.4962, 0.6294], ["Si", 0.6698, 0.8377, 0.6273], ["Si", 0.5039, 0.0034, 0.6269], ["Si", 0.6673, 0.3337, 0.6285], ["Si", 0.8317, 0.6653, 0.6295], ["Si", 0.8353, 0.1709, 0.627], ["C", 0.1701, 0.6684, 0.614], ["C", 0.3342, 0.9996, 0.6135], ["C", 0.1662, 0.1654, 0.6147], ["C", 0.3342, 0.4988, 0.6147], ["C", 0.5025, 0.8357, 0.6133], ["C", 0.5003, 0.3322, 0.6139], ["C", 0.6654, 0.6662, 0.6148], ["C", 0.8359, 0.0031, 0.6136], ["C", 0.6685, 0.1692, 0.6131], ["C", 0.834, 0.5007, 0.6143], ["C", 0.0002, 0.831, 0.6147], ["C", 0.0029, 0.3364, 0.6136], ["Si", 0.1672, 0.667, 0.5706], ["Si", 0.3332, 0.9998, 0.5703], ["Si", 0.1663, 0.1663, 0.5708], ["Si", 0.3336, 0.4996, 0.5709], ["Si", 0.5005, 0.8337, 0.5703], ["Si", 0.5001, 0.3332, 0.5706], ["Si", 0.6661, 0.6661, 0.571], ["Si", 0.8338, 0.0006, 0.5705], ["Si", 0.6669, 0.1672, 0.5702], ["Si", 0.8333, 0.5002, 0.5708], ["Si", 0.9997, 0.8324, 0.571], ["Si", 0.0007, 0.334, 0.5703], ["C", 0.1667, 0.5, 0.5562], ["C", 0.3333, 0.8333, 0.5562], ["C", 0.1667, 1.0, 0.5562], ["C", 0.3333, 0.3333, 0.5562], ["C", 0.5, 0.6667, 0.5562], ["C", 0.5, 0.1667, 0.5562], ["C", 0.6667, 0.5, 0.5562], ["C", 0.8333, 0.8333, 0.5562], ["C", 0.6667, 1.0, 0.5562], ["C", 0.8333, 0.3333, 0.5562], ["C", 0.0, 0.6667, 0.5562], ["C", 0.0, 0.1667, 0.5562], ["Si", 0.1667, 0.5, 0.5127], ["Si", 0.3333, 0.8333, 0.5127], ["Si", 0.1667, 1.0, 0.5127], ["Si", 0.3333, 0.3333, 0.5127], ["Si", 0.5, 0.6667, 0.5127], ["Si", 0.5, 0.1667, 0.5127], ["Si", 0.6667, 0.5, 0.5127], ["Si", 0.8333, 0.8333, 0.5127], ["Si", 0.6667, 1.0, 0.5127], ["Si", 0.8333, 0.3333, 0.5127], ["Si", 0.0, 0.6667, 0.5127], ["Si", 0.0, 0.1667, 0.5127], ["C", 0.1667, 0.6667, 0.4983], ["C", 0.3333, 0.0, 0.4983], ["C", 0.1667, 0.1667, 0.4983], ["C", 0.3333, 0.5, 0.4983], ["C", 0.5, 0.8333, 0.4983], ["C", 0.5, 0.3333, 0.4983], ["C", 0.6667, 0.6667, 0.4983], ["C", 0.8333, 0.0, 0.4983], ["C", 0.6667, 0.1667, 0.4983], ["C", 0.8333, 0.5, 0.4983], ["C", 0.0, 0.8333, 0.4983], ["C", 0.0, 0.3333, 0.4983], ["Si", 0.1667, 0.6667, 0.455], ["Si", 0.3333, 0.0, 0.455], ["Si", 0.1667, 0.1667, 0.455], ["Si", 0.3333, 0.5, 0.455], ["Si", 0.5, 0.8333, 0.455], ["Si", 0.5, 0.3333, 0.455], ["Si", 0.6667, 0.6667, 0.455], ["Si", 0.8333, 0.0, 0.455], ["Si", 0.6667, 0.1667, 0.455], ["Si", 0.8333, 0.5, 0.455], ["Si", 0.0, 0.8333, 0.455], ["Si", 0.0, 0.3333, 0.455], ["C", 1.0, 0.5, 0.4407], ["C", 0.1667, 0.8333, 0.4407], ["C", 0.0, 0.0, 0.4407], ["C", 0.1667, 0.3333, 0.4407], ["C", 0.3333, 0.6667, 0.4407], ["C", 0.3333, 0.1667, 0.4407], ["C", 0.5, 0.5, 0.4407], ["C", 0.6667, 0.8333, 0.4407], ["C", 0.5, 1.0, 0.4407], ["C", 0.6667, 0.3333, 0.4407], ["C", 0.8333, 0.6667, 0.4407], ["C", 0.8333, 0.1667, 0.4407], ["Si", 1.0, 0.5, 0.3973], ["Si", 0.1667, 0.8333, 0.3973], ["Si", 0.0, 0.0, 0.3973], ["Si", 0.1667, 0.3333, 0.3973], ["Si", 0.3333, 0.6667, 0.3973], ["Si", 0.3333, 0.1667, 0.3973], ["Si", 0.5, 0.5, 0.3973], ["Si", 0.6667, 0.8333, 0.3973], ["Si", 0.5, 1.0, 0.3973], ["Si", 0.6667, 0.3333, 0.3973], ["Si", 0.8333, 0.6667, 0.3973], ["Si", 0.8333, 0.1667, 0.3973], ["C", 0.1667, 0.6667, 0.3829], ["C", 0.3333, 0.0, 0.3829], ["C", 0.1667, 0.1667, 0.3829], ["C", 0.3333, 0.5, 0.3829], ["C", 0.5, 0.8333, 0.3829], ["C", 0.5, 0.3333, 0.3829], ["C", 0.6667, 0.6667, 0.3829], ["C", 0.8333, 0.0, 0.3829], ["C", 0.6667, 0.1667, 0.3829], ["C", 0.8333, 0.5, 0.3829], ["C", 0.0, 0.8333, 0.3829], ["C", 0.0, 0.3333, 0.3829], ["H", 0.1667, 0.6667, 0.3583], ["H", 0.3333, 0.0, 0.3583], ["H", 0.1667, 0.1667, 0.3583], ["H", 0.3333, 0.5, 0.3583], ["H", 0.5, 0.8333, 0.3583], ["H", 0.5, 0.3333, 0.3583], ["H", 0.6667, 0.6667, 0.3583], ["H", 0.8333, 0.0, 0.3583], ["H", 0.6667, 0.1667, 0.3583], ["H", 0.8333, 0.5, 0.3583], ["H", 0.0, 0.8333, 0.3583], ["H", 0.0, 0.3333, 0.3583], ["Si", 0.9961, 0.496, 0.0012], ["Si", 0.1661, 0.8366, 0.9987], ["Si", 0.9958, 0.9956, 0.0017], ["Si", 0.1637, 0.3346, 0.9991], ["Si", 0.3309, 0.6693, 0.9976], ["Si", 0.3332, 0.1666, 0.0026], ["Si", 0.4969, 0.4994, 0.9998], ["Si", 0.6653, 0.8326, 0.9994], ["Si", 0.4975, 0.9979, 0.9979], ["Si", 0.6642, 0.3318, 0.0013], ["Si", 0.8343, 0.6654, 0.9998], ["Si", 0.8343, 0.1633, 0.0009], ["C", 0.1637, 0.6671, 0.013], ["C", 0.3332, 0.9996, 0.0145], ["C", 0.1644, 0.1665, 0.0139], ["C", 0.3311, 0.5017, 0.013], ["C", 0.4985, 0.8327, 0.0133], ["C", 0.4988, 0.3336, 0.0152], ["C", 0.6659, 0.6656, 0.0134], ["C", 0.8315, 0.9973, 0.0153], ["C", 0.6655, 0.1643, 0.0132], ["C", 0.831, 0.4981, 0.015], ["C", 0.9996, 0.832, 0.0146], ["C", 0.9986, 0.3318, 0.0152], ["Si", 0.1663, 0.6671, 0.057], ["Si", 0.3334, 0.9993, 0.0576], ["Si", 0.166, 0.1668, 0.0577], ["Si", 0.3329, 0.5008, 0.057], ["Si", 0.4995, 0.833, 0.0569], ["Si", 0.5, 0.3336, 0.0582], ["Si", 0.6664, 0.6665, 0.0571], ["Si", 0.8327, 0.9992, 0.0581], ["Si", 0.6662, 0.1657, 0.0572], ["Si", 0.8329, 0.4997, 0.0579], ["Si", 0.0001, 0.8328, 0.0577], ["Si", 0.9999, 0.333, 0.058], ["C", 0.1667, 0.5, 0.072], ["C", 0.3333, 0.8333, 0.072], ["C", 0.1667, 1.0, 0.072], ["C", 0.3333, 0.3333, 0.072], ["C", 0.5, 0.6667, 0.072], ["C", 0.5, 0.1667, 0.072], ["C", 0.6667, 0.5, 0.072], ["C", 0.8333, 0.8333, 0.072], ["C", 0.6667, 1.0, 0.072], ["C", 0.8333, 0.3333, 0.072], ["C", 0.0, 0.6667, 0.072], ["C", 0.0, 0.1667, 0.072], ["Si", 0.1667, 0.5, 0.1154], ["Si", 0.3333, 0.8333, 0.1154], ["Si", 0.1667, 1.0, 0.1154], ["Si", 0.3333, 0.3333, 0.1154], ["Si", 0.5, 0.6667, 0.1154], ["Si", 0.5, 0.1667, 0.1154], ["Si", 0.6667, 0.5, 0.1154], ["Si", 0.8333, 0.8333, 0.1154], ["Si", 0.6667, 1.0, 0.1154], ["Si", 0.8333, 0.3333, 0.1154], ["Si", 0.0, 0.6667, 0.1154], ["Si", 0.0, 0.1667, 0.1154], ["C", 0.1667, 0.6667, 0.1299], ["C", 0.3333, 0.0, 0.1299], ["C", 0.1667, 0.1667, 0.1299], ["C", 0.3333, 0.5, 0.1299], ["C", 0.5, 0.8333, 0.1299], ["C", 0.5, 0.3333, 0.1299], ["C", 0.6667, 0.6667, 0.1299], ["C", 0.8333, 0.0, 0.1299], ["C", 0.6667, 0.1667, 0.1299], ["C", 0.8333, 0.5, 0.1299], ["C", 0.0, 0.8333, 0.1299], ["C", 0.0, 0.3333, 0.1299], ["Si", 0.1667, 0.6667, 0.1732], ["Si", 0.3333, 0.0, 0.1732], ["Si", 0.1667, 0.1667, 0.1732], ["Si", 0.3333, 0.5, 0.1732], ["Si", 0.5, 0.8333, 0.1732], ["Si", 0.5, 0.3333, 0.1732], ["Si", 0.6667, 0.6667, 0.1732], ["Si", 0.8333, 0.0, 0.1732], ["Si", 0.6667, 0.1667, 0.1732], ["Si", 0.8333, 0.5, 0.1732], ["Si", 0.0, 0.8333, 0.1732], ["Si", 0.0, 0.3333, 0.1732], ["C", 1.0, 0.5, 0.1875], ["C", 0.1667, 0.8333, 0.1875], ["C", 0.0, 0.0, 0.1875], ["C", 0.1667, 0.3333, 0.1875], ["C", 0.3333, 0.6667, 0.1875], ["C", 0.3333, 0.1667, 0.1875], ["C", 0.5, 0.5, 0.1875], ["C", 0.6667, 0.8333, 0.1875], ["C", 0.5, 1.0, 0.1875], ["C", 0.6667, 0.3333, 0.1875], ["C", 0.8333, 0.6667, 0.1875], ["C", 0.8333, 0.1667, 0.1875], ["Si", 1.0, 0.5, 0.2309], ["Si", 0.1667, 0.8333, 0.2309], ["Si", 0.0, 0.0, 0.2309], ["Si", 0.1667, 0.3333, 0.2309], ["Si", 0.3333, 0.6667, 0.2309], ["Si", 0.3333, 0.1667, 0.2309], ["Si", 0.5, 0.5, 0.2309], ["Si", 0.6667, 0.8333, 0.2309], ["Si", 0.5, 1.0, 0.2309], ["Si", 0.6667, 0.3333, 0.2309], ["Si", 0.8333, 0.6667, 0.2309], ["Si", 0.8333, 0.1667, 0.2309], ["C", 0.1667, 0.6667, 0.2453], ["C", 0.3333, 0.0, 0.2453], ["C", 0.1667, 0.1667, 0.2453], ["C", 0.3333, 0.5, 0.2453], ["C", 0.5, 0.8333, 0.2453], ["C", 0.5, 0.3333, 0.2453], ["C", 0.6667, 0.6667, 0.2453], ["C", 0.8333, 0.0, 0.2453], ["C", 0.6667, 0.1667, 0.2453], ["C", 0.8333, 0.5, 0.2453], ["C", 0.0, 0.8333, 0.2453], ["C", 0.0, 0.3333, 0.2453], ["H", 0.1667, 0.6667, 0.2698], ["H", 0.3333, 0.0, 0.2698], ["H", 0.1667, 0.1667, 0.2698], ["H", 0.3333, 0.5, 0.2698], ["H", 0.5, 0.8333, 0.2698], ["H", 0.5, 0.3333, 0.2698], ["H", 0.6667, 0.6667, 0.2698], ["H", 0.8333, 0.0, 0.2698], ["H", 0.6667, 0.1667, 0.2698], ["H", 0.8333, 0.5, 0.2698], ["H", 0.0, 0.8333, 0.2698], ["H", 0.0, 0.3333, 0.2698], ["O", 0.7463, 0.5792, 0.7484], ["O", 0.3235, 0.6861, 0.9604], ["Ga", 0.7354, 0.9552, 0.8097], ["Hf", 0.3091, 0.2974, 0.6967], ["O", 0.4332, 0.6621, 0.7364], ["Hf", 0.2303, 0.5175, 0.7539], ["O", 0.337, 0.1742, 0.9642], ["O", 0.4727, 0.9548, 0.7806], ["O", 0.0454, 0.112, 0.9127], ["O", 0.5877, 0.7567, 0.8507], ["O", 0.1689, 0.6572, 0.7709], ["Hf", 0.6926, 0.187, 0.6974], ["O", 0.8559, 0.4544, 0.7867], ["O", 0.8407, 0.1955, 0.6642], ["O", 0.151, 0.5266, 0.7126], ["O", 0.9744, 0.4731, 0.9634], ["O", 0.9882, 0.9834, 0.6661], ["O", 0.672, 0.7119, 0.7113], ["O", 0.3234, 0.2378, 0.906], ["Hf", 0.4563, 0.5545, 0.8284], ["O", 0.2961, 0.3832, 0.8481], ["O", 0.671, 0.4876, 0.9137], ["O", 0.3668, 0.9579, 0.8449], ["O", 0.0132, 0.5112, 0.6656], ["O", 0.5643, 0.2123, 0.8974], ["Ga", 0.1391, 0.6841, 0.6968], ["O", 0.0671, 0.519, 0.8343], ["Hf", 0.9727, 0.6755, 0.7658], ["Hf", 0.3459, 0.1047, 0.8714], ["Hf", 0.6749, 0.1211, 0.8798], ["O", 0.0858, 0.7807, 0.8118], ["O", 0.6267, 0.9746, 0.7171], ["O", 0.8163, 0.6564, 0.6671], ["Ga", 0.1922, 0.6904, 0.8129], ["O", 0.6432, 0.8237, 0.7801], ["O", 0.4919, 0.1162, 0.7177], ["O", 0.7886, 0.3109, 0.8529], ["Hf", 0.3355, 0.8372, 0.931], ["Hf", 0.3164, 0.2411, 0.764], ["O", 0.4876, 0.4825, 0.9625], ["O", 0.2651, 0.132, 0.7245], ["O", 0.3747, 0.4701, 0.7803], ["Hf", 0.0279, 0.5424, 0.8783], ["O", 0.5246, 0.2666, 0.7769], ["Ga", 0.3474, 0.0044, 0.6883], ["Ga", 0.8194, 0.5028, 0.9423], ["O", 0.3303, 0.1547, 0.6658], ["O", 0.4923, 0.4736, 0.6675], ["Hf", 0.1252, 0.2402, 0.8701], ["O", 0.8769, 0.4235, 0.9111], ["Hf", 0.4734, 0.0989, 0.8079], ["Hf", 0.1747, 0.051, 0.9352], ["Hf", 0.0668, 0.9625, 0.8075], ["O", 0.627, 0.584, 0.8035], ["Hf", 0.9887, 0.3223, 0.9347], ["Hf", 0.5962, 0.6433, 0.7617], ["Ga", 0.6994, 0.3932, 0.7617], ["O", 0.9921, 0.9856, 0.9635], ["Hf", 0.9249, 0.3249, 0.8129], ["O", 0.9532, 0.8445, 0.7726], ["Ga", 0.4676, 0.8432, 0.8536], ["O", 0.7279, 0.369, 0.7207], ["O", 0.0907, 0.3905, 0.894], ["O", 0.8714, 0.6097, 0.866], ["O", 0.2862, 0.0715, 0.7941], ["O", 0.3565, 0.6774, 0.6653], ["O", 0.8494, 0.6624, 0.9627], ["O", 0.5107, 0.0178, 0.6646], ["O", 0.6587, 0.3395, 0.9631], ["O", 0.4832, 0.9904, 0.9606], ["O", 0.8207, 0.1288, 0.7867], ["Ga", 0.0247, 0.365, 0.6887], ["O", 0.677, 0.8518, 0.665], ["O", 0.6656, 0.3353, 0.6664], ["O", 0.3331, 0.8349, 0.7117], ["O", 0.6343, 0.0195, 0.8365], ["O", 0.8488, 0.1553, 0.9634], ["O", 0.1475, 0.3345, 0.9618], ["O", 0.9079, 0.9981, 0.7254], ["O", 0.5029, 0.9158, 0.8944], ["O", 0.3543, 0.6928, 0.827], ["O", 0.161, 0.0726, 0.8529], ["O", 0.012, 0.6961, 0.7221], ["O", 0.8178, 0.1312, 0.9079], ["Hf", 0.6762, 0.5133, 0.6994], ["Hf", 0.7664, 0.7383, 0.8605], ["O", 0.0635, 0.3681, 0.7788], ["O", 0.5891, 0.5305, 0.8605], ["O", 0.974, 0.2079, 0.8416], ["O", 0.1864, 0.8396, 0.6665], ["Hf", 0.6788, 0.4122, 0.8704], ["Ga", 0.4697, 0.9582, 0.7408], ["Ga", 0.8403, 0.8784, 0.6932], ["O", 0.6803, 0.8462, 0.9622], ["O", 0.8951, 0.2563, 0.7193], ["O", 0.1078, 0.1406, 0.7809], ["O", 0.188, 0.3172, 0.7321], ["O", 0.4786, 0.4113, 0.7249], ["Hf", 0.4962, 0.3436, 0.9354], ["O", 0.2632, 0.9681, 0.9079], ["O", 0.8034, 0.8343, 0.8996], ["O", 0.1786, 0.862, 0.9608], ["Hf", 0.5103, 0.7763, 0.6977], ["Hf", 0.8311, 0.9708, 0.9324], ["Hf", 0.9669, 0.1619, 0.7514], ["O", 0.8664, 0.905, 0.8293], ["O", 0.1915, 0.6935, 0.8988], ["O", 0.5079, 0.2496, 0.8428], ["O", 0.1609, 0.328, 0.667]]}, "definitions": "The barrier for holes is the channel's valence edge less the insulator's, and that for electrons is the insulator's conduction edge less the channel's. By our own rule, the glass's valence edge passes over one filled level for every 20 anions, which in oxides usually puts it 0.2 to 0.7 eV under the highest, and with nitrogen can put it further. Its conduction edge passes over up to as many empty levels that are spread over fewer than ten atoms.", "run_times": ["r²SCAN and HSE06 on the channel's crystal (8 atoms): 8 s on 16 vCPUs (Intel Xeon).", "melt, quench and vibrations of the glass with PET-MAD, 6 runs (114 atoms): 1,248 to 3,515 s each on 4 vCPUs (AMD EPYC, Intel Xeon).", "r²SCAN relaxation of the glass in the DFT code, 6 runs (114 atoms): 141 to 385 s each on 16 vCPUs (AMD EPYC).", "levels of the glass in the DFT code, once with HSE06 and twice with dielectric-dependent PBE0, 6 runs (114 atoms): 635 to 1,113 s each on 16 vCPUs (AMD EPYC, Intel Xeon).", "melt and quench of the insulator on the channel with PET-MAD, 10 runs (277 atoms): 1,128 to 1,745 s each on 16 vCPUs (AMD EPYC).", "r²SCAN relaxation of the stack in the DFT code, 10 runs (373 atoms): 254 to 435 s each on 16 vCPUs (Intel Xeon)."]}